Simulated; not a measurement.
{"formula": "YAg2", "space_group": "I4/mmm", "property": "relaxed structure and ground state", "method": {"name": "PBE0", "program": "dft", "in_general": "The crystal is relaxed with density functional theory in a plane-wave PAW code, using PBE0, a hybrid functional with a quarter of exact exchange, with spin. DFT starts from a learned potential's guess (PET-MAD or PET-OMat) where that lies near the starting structure, and from the starting structure too where the guess goes far. A few collinear magnetic orders are tried wherever a moment survives, and the relaxation keeps the starting symmetry unless such an order lowers it. All this is at 0 K, for perfectly ordered crystals, without zero-point energy, spin–orbit coupling, a Hubbard U or long-range dispersion forces. Here r²SCAN relaxes each crystal first and searches its magnetic orders. PBE0 then relaxes it again on a coarser k-mesh, and its energy is corrected to the usual mesh by the change that r²SCAN shows between the two. In HSE06, where we tested it, that leaves an error of about 2 meV per atom in an insulator, and up to 20 in a metal. Where both functionals give a crystal no moments and a gap of over 0.15 eV, and r²SCAN shows that the coarser mesh displaces its structure, that is corrected in the same way."}, "notes": ["PBE0 began from r²SCAN's result, and ran on a coarser k-mesh. Its energy is corrected to the usual mesh by the change that r²SCAN shows between the two, which in a metal leaves it uncertain by 5 to 20 meV per atom."], "structure": {"cell": {"a": 3.736, "c": 9.242}, "sites": [["Y", "2a", 0, 0, 0], ["Ag", "4e", 0, 0, 0.3292]], "relaxed_in": "PBE0", "starting_structure": "a calculated one from the Materials Project", "before_relaxation": {"space_group": "I4/mmm", "cell": {"a": 3.72, "c": 9.217}, "sites": [["Y", "2a", 0, 0, 0], ["Ag", "4e", 0, 0, 0.3293]]}}, "values": {"volume_Å3_per_atom": 21.5, "density_g_per_cm3": 7.84, "formation_energy_eV_per_atom": -0.332, "band_gap_eV": 0.0, "magnetic_order": "none"}, "notes_on_the_results": {"notes": ["Relaxed YAg₂: space group I4/mmm, 3 atoms in the primitive cell, 21.50 Å³ per atom, 7.84 g/cm³", "Neighbours: Y has 10 Ag (2 at 3.04 and 8 at 3.08 Å). Ag has 5 Ag (4 at 3.02 and 1 at 3.16 Å) and 5 Y (1 at 3.04 and 4 at 3.08 Å). The shortest Y–Y distance is 3.74 Å.", "Formation energy: −0.332 eV per atom, from hcp Y (space group P6_3/mmc, ferromagnetic in the lowest state that our search found in PBE0, unlike the real metal) and fcc Ag (space group Fm-3m).", "Magnetism: no moments. No lower state with moments came from a search in r²SCAN.", "r²SCAN had relaxed the crystal to 21.23 Å³ per atom.", "Band gap (PBE0): none, so it is a metal."]}, "run_times": {"this_calculation": ["r²SCAN single point, 6 runs (3 atoms): from 3 s (147 k-points, spin-polarised) to 10 s (3,888 k-points) on 4 vCPUs, summing to 33 s.", "r²SCAN relaxation, 2 runs (3 atoms, 5 steps): 6 s (576 k-points) and 22 s (3,888 k-points) on 4 vCPUs (Intel Xeon 6975P-C).", "PBE0 relaxation (3 atoms, 432 k-points, 4 steps): 2.2 min on 16 vCPUs (Intel Xeon).", "Together these used 40 vCPU-minutes."]}}